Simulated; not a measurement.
{"series": "A molecule breaks one of a surface atom's bonds (the proton's relay: none; the surface: Si(100)-(2×1), with one F on each dimer atom; the site: 1; the bond: to *SiF (a dimer bond); the atom's end groups: F; the atom's bonds to the solid: 3; the strain, in %: -2)", "what_changes": "the etchant", "about": "These values are gathered from the members' own records, and the series may have further members that aren't given here. A pair of members is compared in the methods that have both. The methods disagree on it if two put it in opposite orders, each by more than any stated margin, and it's otherwise too close to tell if one is within that margin. Signs are counted likewise. A percentage is null where the mean size is within the margin. Agreement between methods doesn't show that they're right.", "quantities": [{"quantity": "the reaction energy, in eV", "methods_and_checks": [{"for": ["F₂"], "about": "Plane-wave PAW DFT on slabs in VASP 6.6.1, with no zero-point terms. A learned potential proposed the structures, r²SCAN+rVV10 converged them, and any other method is a single point on those. Where 17 saddles from the same search were set against experiments, mostly for small molecules on silicon and metals, r²SCAN+rVV10's energy from the gas was off by 0.38 eV on average (70% of their mean size), and too low in 16. Against seven measured activation energies of eliminations from silanes, halodisilanes and germanes in the gas, r²SCAN+rVV10 with zero-point terms was off by 0.18 eV on average (8%), and missed our mark on the changes between like reactions (0.28 eV off, or about 100% of their mean size). On those molecules ωB97M-V (7%) and CCSD(T) (5%) met our marks. The highest step of one atom's removal didn't predict the measured activation energies of eight whole etches of Si and SiO₂, and missed our mark. Three of those, all by halogens or their atoms, had a stage for which no path to a stable product was found, and the other five were off by 0.8 eV on average (about 80%). These checks, and any counts of repeated searches, are from calculations in our DFT code, another code. The quickest 26 of 28 steps that were searched afresh in both codes had the same sort of outcome, though in one a search found only a part of the path. Their r²SCAN+rVV10 barriers and other energies differed by a mean 0.018 eV (under 2%), and by at most 0.05 eV but for two reaction energies (0.13 and 0.28 eV), whose searches probably found different products. The other 2 weren't compared. RPBE has no dispersion term, so can put a state that dispersion binds, as it does a large adsorbed molecule, far too high. The methods' agreement is therefore also counted without it."}, {"for": ["HF"], "about": "Plane-wave PAW DFT on slabs in VASP 6.6.1, with no zero-point terms. A learned potential proposed the structures, r²SCAN+rVV10 converged them, and any other method is a single point on those. Where 17 saddles from the same search were set against experiments, mostly for small molecules on silicon and metals, r²SCAN+rVV10's energy from the gas was off by 0.38 eV on average (70% of their mean size), and too low in 16. Against seven measured activation energies of eliminations from silanes, halodisilanes and germanes in the gas, r²SCAN+rVV10 with zero-point terms was off by 0.18 eV on average (8%), and missed our mark on the changes between like reactions (0.28 eV off, or about 100% of their mean size). On those molecules ωB97M-V (7%) and CCSD(T) (5%) met our marks. The highest step of one atom's removal didn't predict the measured activation energies of eight whole etches of Si and SiO₂, and missed our mark. Three of those, all by halogens or their atoms, had a stage for which no path to a stable product was found, and the other five were off by 0.8 eV on average (about 80%). These checks, and any counts of repeated searches, are from calculations in our DFT code, another code. The quickest 26 of 28 steps that were searched afresh in both codes had the same sort of outcome, though in one a search found only a part of the path. Their r²SCAN+rVV10 barriers and other energies differed by a mean 0.018 eV (under 2%), and by at most 0.05 eV but for two reaction energies (0.13 and 0.28 eV), whose searches probably found different products. The other 2 weren't compared. RPBE has no dispersion term, so can put a state that dispersion binds, as it does a large adsorbed molecule, far too high. The methods' agreement is therefore also counted without it. A value “on a cluster” is a hybrid's on the slab, corrected to the named method on a cluster that is cut from it, and so isn't independent of that hybrid's."}], "members": [{"member": "F₂", "note": "Its own record lists a doubt. A search for the etchant's first reaction there has a record of its own.", "r²SCAN+rVV10": -8.41, "HSE06-D3(BJ)": -8.09, "rev-vdW-DF2": -7.84, "RPBE": -7.08}, {"member": "HF", "r²SCAN+rVV10": -1.59, "HSE06-D3(BJ)": -1.3, "rev-vdW-DF2": -1.35, "RPBE": -0.78, "ωB97M-V on a cluster": -1.54}], "agreement": {"margin": 0.03, "all methods but RPBE and ωB97M-V on a cluster": {"on_each_member's_sign": {"agree": 2, "disagree": 0}, "on_each_pair's_order": {"agree": 1, "disagree": 0}}, "all methods": {"on_each_member's_sign": {"agree": 2, "disagree": 0}, "on_each_pair's_order": {"agree": 1, "disagree": 0}}, "HSE06-D3(BJ) against r²SCAN+rVV10": {"on_each_member's_sign": {"agree": 2, "disagree": 0}, "on_each_pair's_order": {"agree": 1, "disagree": 0}, "mean_difference": 0.305, "mean_absolute_difference_as_percent_of_the_mean_size": 6.1, "mean_absolute_difference_in_changes_between_members_as_percent_of_their_mean_size": 0.4}, "rev-vdW-DF2 against r²SCAN+rVV10": {"on_each_member's_sign": {"agree": 2, "disagree": 0}, "on_each_pair's_order": {"agree": 1, "disagree": 0}, "mean_difference": 0.405, "mean_absolute_difference_as_percent_of_the_mean_size": 8.1, "mean_absolute_difference_in_changes_between_members_as_percent_of_their_mean_size": 4.8}, "RPBE against r²SCAN+rVV10": {"on_each_member's_sign": {"agree": 2, "disagree": 0}, "on_each_pair's_order": {"agree": 1, "disagree": 0}, "mean_difference": 1.07, "mean_absolute_difference_as_percent_of_the_mean_size": 21.4, "mean_absolute_difference_in_changes_between_members_as_percent_of_their_mean_size": 7.6}}}]}